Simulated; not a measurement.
{"conductor": "Al (fcc)", "space_group": "Fm-3m (225)", "shape": "a free-standing (111) film", "atoms_in_the_bare_cut's_repeat": "Al3", "cover_on_the_upper_face": "F", "nominal_thickness_nm_at_r²SCAN's_lattice": 0.69, "series": ["The (111) films of Al (fcc), with F on the upper face", "Covers on the 0.69 nm (111) film of Al (fcc)"], "about": "The ballistic conductance counts the channels that are open along the current, with the atoms at rest. It's the most that this perfect periodic structure could pass, with ideal contacts, and isn't a resistivity: a real line conducts far less once it's longer than a mean free path, and roughness can scatter its surface's states most.", "method": "Plane-wave PAW DFT in VASP, in r²SCAN, PBEsol and RPBE, at 450 eV, with the datasets F and Al, about 13 Å of vacuum and no dipole correction. The structure is r²SCAN's, and in PBEsol and RPBE it's scaled evenly to that method's own bulk volume, without being relaxed again. The self-consistent run, which gives the work function, has a Gaussian smearing of 0.06 eV, and k-points that span 96 Å or more. In its fixed potential we took the bands and their slopes at 1256 k-points in r²SCAN, on a mesh that is 3 times as fine near the Fermi level. Our own script then continued each level linearly across its cell of that mesh, found the chemical potential at 300 K, and averaged the number of open channels over the electrons' energies. The bulk's values are calculated likewise, along the same direction. The nominal thickness is that of a layer that holds the conductor's atoms at the bulk's mean volume for an atom. The adsorption energy is over the bare film and half of a molecule of F2, at 0 K and with no zero-point energy, so a negative one binds. 1 fΩ m² is 10⁻¹⁵ Ω m², and one quantum is 77.5 µS.", "structure_found_by": "It's a flat cut through the crystal. It keeps r²SCAN's bulk lattice along its plane, in the shortest repeat. PBEsol relaxed all its atoms, both as cut and from a shaken start with no symmetry. The shaken one ended no lower, to within 4 meV, so r²SCAN then relaxed the other. Longer repeats and other packings weren't searched, so it needn't be the lowest form, and a real film might reconstruct or break up. One F atom in each 2 of those repeats was then set on the upper face at 6 places in turn, and the whole film was shaken and relaxed in PBEsol. Those ended up to 0.24 eV apart, and r²SCAN relaxed the lowest, in any symmetry that it nearly had and that cost it no energy. It did the same for the next that was over 0.02 eV higher, and this is the lower of the two. Other coverages, other orders and starts beneath the face weren't tried. The cover has one atom in every 2 repeats of the bare film, or 7.3 per nm². It's perfectly ordered, so it changes the bands but scatters nothing. Its atoms lie 2.8 Å apart, in rows that are 4.9 Å apart and run at 60° to [10-1] and 30° to [1-21]. r²SCAN's relaxation has 0.1 eV of smearing, and k-points that span 40 Å or more. With those it also tried a start with parallel moments and one with mixed signs. No moment of 0.1 μB stayed that lowers the cell by 3 meV, so the final runs start with no spin.", "tests": "Our sums gave free electrons' exact conductance within 1% in one, two and three dimensions, but they can miscount at a node or a small gap, usually upwards, unless the mesh there is very fine. Several metals' bulk conductances are within about 1% of those that a second code, our DFT code, gave by another method, and CoSi's and CuAl2's within 3%. A finer mesh moved most tested bulks' by at most about 1%. In seven films, of Cu, Ru, Mo, NiAl, MoP, CoSi and NbAs, a cutoff of 600 eV, 5 Å more vacuum, denser k-points or a finer mesh for the bands moved r²SCAN's conductance by at most 1.1%, its excess energy by 0.4% and its work function by 0.03 eV (0.7%). ", "lab_check": "The conductance hasn't been checked against measurements. The work functions missed our check, on 24 clean faces of ten elements, in films of 1.5 nm or more, against Derry, Kern and Worth's recommended values (as arXiv:1902.07811 quotes them). On average r²SCAN's were 0.28 eV (5.9%) off, PBEsol's 0.20 eV (4.2%) and RPBE's 0.41 eV (8.7%), mostly too low, where our mark was 5%. Their changes between faces were 38 to 43% off, against a mark of 35%, though about 89% had the right sign.", "doubts": ["Some of these results are doubtful; see the notes after them."], "results": {"r²SCAN": {"ballistic_conductance_along": {"[10-1]": {"in_quanta_of_2e2_over_h_per_nm_of_width": 12.7, "per_area_of_the_cross_section_per_fOhm_m2": 1.43, "the_bulk's_per_fOhm_m2": 1.37, "over_the_bulk's": 1.04, "over_the_bare_film's": 1.17, "quanta_with_the_chemical_potential_shifted_by_eV": {"-0.2": 12.5, "-0.1": 12.5, "+0.1": 13.3, "+0.2": 13.8}, "conductivity_over_the_bulk's_if_all_states_had_one_lifetime": 0.899}, "[1-21]": {"in_quanta_of_2e2_over_h_per_nm_of_width": 12.8, "per_area_of_the_cross_section_per_fOhm_m2": 1.44, "the_bulk's_per_fOhm_m2": 1.42, "over_the_bulk's": 1.01, "over_the_bare_film's": 1.13, "quanta_with_the_chemical_potential_shifted_by_eV": {"-0.2": 12.6, "-0.1": 12.7, "+0.1": 13.3, "+0.2": 13.8}, "conductivity_over_the_bulk's_if_all_states_had_one_lifetime": 0.882}}, "density_of_states_at_the_chemical_potential_per_eV_and_atom_of_the_conductor": 0.41, "the_bulk's_density_of_states": 0.375, "mean_of_the_two_faces'_work_functions_eV": 4.21, "adsorption_energy_eV_per_atom": -4.27}, "PBEsol": {"lengths_scaled_by": 1.0072, "ballistic_conductance_along": {"[10-1]": {"in_quanta_of_2e2_over_h_per_nm_of_width": 13.5, "per_area_of_the_cross_section_per_fOhm_m2": 1.51, "the_bulk's_per_fOhm_m2": 1.46, "over_the_bulk's": 1.04, "over_the_bare_film's": 1.17, "quanta_with_the_chemical_potential_shifted_by_eV": {"-0.2": 13.4, "-0.1": 13.4, "+0.1": 14.1, "+0.2": 14.4}, "conductivity_over_the_bulk's_if_all_states_had_one_lifetime": 0.901}, "[1-21]": {"in_quanta_of_2e2_over_h_per_nm_of_width": 13.5, "per_area_of_the_cross_section_per_fOhm_m2": 1.5, "the_bulk's_per_fOhm_m2": 1.5, "over_the_bulk's": 1.0, "over_the_bare_film's": 1.12, "quanta_with_the_chemical_potential_shifted_by_eV": {"-0.2": 13.6, "-0.1": 13.5, "+0.1": 14.0, "+0.2": 14.3}, "conductivity_over_the_bulk's_if_all_states_had_one_lifetime": 0.881}}, "density_of_states_at_the_chemical_potential_per_eV_and_atom_of_the_conductor": 0.45, "the_bulk's_density_of_states": 0.405, "mean_of_the_two_faces'_work_functions_eV": 4.27, "adsorption_energy_eV_per_atom": -4.09}, "RPBE": {"lengths_scaled_by": 1.0187, "ballistic_conductance_along": {"[10-1]": {"in_quanta_of_2e2_over_h_per_nm_of_width": 13.5, "per_area_of_the_cross_section_per_fOhm_m2": 1.48, "the_bulk's_per_fOhm_m2": 1.44, "over_the_bulk's": 1.03, "over_the_bare_film's": 1.16, "quanta_with_the_chemical_potential_shifted_by_eV": {"-0.2": 13.5, "-0.1": 13.4, "+0.1": 14.0, "+0.2": 14.3}, "conductivity_over_the_bulk's_if_all_states_had_one_lifetime": 0.895}, "[1-21]": {"in_quanta_of_2e2_over_h_per_nm_of_width": 13.4, "per_area_of_the_cross_section_per_fOhm_m2": 1.47, "the_bulk's_per_fOhm_m2": 1.48, "over_the_bulk's": 0.993, "over_the_bare_film's": 1.12, "quanta_with_the_chemical_potential_shifted_by_eV": {"-0.2": 13.7, "-0.1": 13.5, "+0.1": 13.8, "+0.2": 14.2}, "conductivity_over_the_bulk's_if_all_states_had_one_lifetime": 0.869}}, "density_of_states_at_the_chemical_potential_per_eV_and_atom_of_the_conductor": 0.459, "the_bulk's_density_of_states": 0.411, "mean_of_the_two_faces'_work_functions_eV": 4.2, "adsorption_energy_eV_per_atom": -3.84}}, "agreement_on_the_conductance_per_area": {"[10-1]": {"range_across_methods_as_percent_of_their_mean": 5, "it_is": "within 3% of the bulk's in at least one method"}, "[1-21]": {"range_across_methods_as_percent_of_their_mean": 4, "it_is": "within 3% of the bulk's in at least one method"}}, "inside_the_film": {"about": "In r²SCAN. The shares of the conductance along [10-1] weigh each state by its projections on the atoms' spheres, which favour d orbitals.", "layers": 3, "spacings_of_the_top_layers_in_the_bulk_and_here_A": [[2.303, 2.395], [2.303, 2.427]], "the_cover": {"atoms_per_nm2": 7.3, "height_over_the_conductor's_highest_atom_A": 1.24, "bonds_within_1.25_times_its_shortest_A": {"Al": [1.87, 1.87]}, "percent_of_the_conductance": 4.8}, "percent_of_the_conductance_by_layer_from_the_top": [["Al2", 27.9], ["Al2", 33.3], ["Al2", 34.0]]}, "structure_in_r²SCAN": {"repeat_A": [[4.2303, 2.4424, 0.0], [-1.4101, 2.4424, 0.0]], "currents'_directions": {"[10-1]": [1.0, 0.0, 0.0], "[1-21]": [0.0, -1.0, 0.0]}, "atoms_A": [["Al", 3.614, 2.19, 7.004], ["Al", 1.497, 0.968, 10.133], ["Al", -0.618, -0.253, 11.694], ["Al", 5.024, 4.632, 7.621], ["Al", 2.907, 3.41, 9.345], ["Al", 0.793, 2.19, 12.574], ["F", 1.498, 0.968, 13.81]]}, "notes_on_the_results": {"doubts": ["An atom moved by 1.0 Å from the bare film, so this has partly rebuilt itself, and may no longer have the named faces or the crystal's packing."]}, "run_times": ["r²SCAN relaxation of a bulk crystal, in VASP, 2 runs (1 atoms): 12 to 28 s each on 16 vCPUs (AMD EPYC).", "r²SCAN bands of a bulk crystal, in VASP (1 atoms): 173 s on 16 vCPUs (AMD EPYC).", "PBEsol relaxation of a bulk crystal, in VASP, 2 runs (1 atoms): 6 to 7 s each on 16 vCPUs (AMD EPYC).", "PBEsol bands of a bulk crystal, in VASP (1 atoms): 65 s on 16 vCPUs (AMD EPYC).", "RPBE relaxation of a bulk crystal, in VASP, 2 runs (1 atoms): 6 to 8 s each on 16 vCPUs (AMD EPYC).", "RPBE bands of a bulk crystal, in VASP (1 atoms): 56 s on 16 vCPUs (AMD EPYC).", "PBEsol relaxation of a film, in VASP, 10 runs (3 to 7 atoms): 11 to 265 s each on 16 vCPUs (AMD EPYC, Intel Xeon).", "r²SCAN relaxation of a film, in VASP, 3 runs (3 to 7 atoms): 45 to 881 s each on 16 vCPUs (AMD EPYC).", "r²SCAN single point of a film, in VASP, 7 runs (3 to 7 atoms): 41 to 405 s each on 16 vCPUs (AMD EPYC, Intel Xeon).", "r²SCAN bands of a film, in VASP, 2 runs (3 to 7 atoms): 410 to 2,660 s each on 16 vCPUs (AMD EPYC, Intel Xeon).", "r²SCAN single point of a bulk crystal, in VASP (1 atoms): 369 s on 16 vCPUs (Intel Xeon).", "PBEsol bands of a film, in VASP, 2 runs (3 to 7 atoms): 186 to 965 s each on 16 vCPUs (AMD EPYC).", "PBEsol single point of a bulk crystal, in VASP (1 atoms): 59 s on 16 vCPUs (AMD EPYC).", "RPBE bands of a film, in VASP, 2 runs (3 to 7 atoms): 134 to 694 s each on 16 vCPUs (AMD EPYC, Intel Xeon).", "RPBE single point of a bulk crystal, in VASP (1 atoms): 100 s on 16 vCPUs (Intel Xeon).", "PBEsol relaxation of a film, in VASP, which ended unfinished, 8 runs (7 atoms): 486 to 798 s each on 16 vCPUs (AMD EPYC, Intel Xeon).", "r²SCAN relaxation of a molecule, in VASP, 2 runs (2 atoms): 22 to 31 s each on 16 vCPUs (AMD EPYC).", "r²SCAN single point of a molecule, in VASP (2 atoms): 42 s on 16 vCPUs (AMD EPYC).", "PBEsol single point of a film, in VASP (3 atoms): 45 s on 16 vCPUs (AMD EPYC).", "PBEsol relaxation of a molecule, in VASP, 2 runs (2 atoms): 6 to 47 s each on 16 vCPUs (AMD EPYC).", "PBEsol single point of a molecule, in VASP (2 atoms): 12 s on 16 vCPUs (AMD EPYC).", "RPBE single point of a film, in VASP (3 atoms): 40 s on 16 vCPUs (AMD EPYC).", "RPBE relaxation of a molecule, in VASP, 2 runs (2 atoms): 8 to 17 s each on 16 vCPUs (AMD EPYC).", "RPBE single point of a molecule, in VASP (2 atoms): 12 s on 16 vCPUs (AMD EPYC)."]}